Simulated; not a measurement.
{"formula": "Ni2RhIrAl4", "space_group": "R-3m", "property": "relaxed structure and formation energy", "method": {"name": "r²SCAN", "program": "dft", "known_error": "On alloys and other crystals with few anions or none in our tests, it missed measured formation enthalpies by 0.05 eV per atom and volumes by 1.5% on average. Its competing phases and elements may have used any of our builds. Put on one zero, their energies agreed within 0.13 meV per atom in nine of ten, but about one magnetic run in fifty ended in another state."}, "notes": ["A learned potential took the relaxation's first steps, and DFT finished it. No distortion of lower symmetry was looked for, except any that an order of spins or orbitals brings, so the crystal may be unstable against one.", "The values with spin–orbit coupling rest on a further run, with no atom moved. All the others leave it out.", "The hull is built from a list of measured and predicted phases of these elements, in the same method. Most of those were relaxed by a learned potential and then loosely by DFT, which in a few left the potential's cell as it was.", "In our tests the cohesive energies of 22 transition metals missed by 0.4 eV per atom on average, and a compound carries its elements' errors in proportion.", "The states at the Fermi level are averaged over about 0.1 eV.", "A label such as Al1 counts that element's sites, in the structure's order.", "The formation energy is relative to ferromagnetic fcc Ni, fcc Rh, fcc Ir and fcc Al.", "Our list of phases has no other structure of this formula, so none was compared."], "caution": "Some of these results are doubtful; see the notes after them.", "values": {"formation_energy_eV_per_atom": -0.845, "energy_above_hull_meV_per_atom": 47, "cohesive_energy_eV_per_atom": 5.37, "band_gap_eV": 0.0, "states_at_fermi_level_per_eV_per_atom": 0.61, "unenhanced_sommerfeld_coefficient_mJ_per_K2_per_mol_of_atoms": 1.44, "density_g_per_cm3": 8.51, "volume_Å3_per_atom": 12.69, "magnetic_order": "none", "formation_energy_with_spin_orbit_eV_per_atom": -0.837, "band_gap_with_spin_orbit_eV": 0.0, "states_at_fermi_level_with_spin_orbit_per_eV_per_atom": 0.62, "dimensions_of_bonding": 3, "is_polar": false, "nearest_neighbours_Å": {"Ni–Al": 2.54, "Rh–Al": 2.54, "Ir–Al": 2.55}, "neighbours": {"Ni": "8 Al (4 at 2.54 and 4 at 2.55 Å), 3 Ir at 2.93 Å and 3 Rh at 2.94 Å", "Rh": "8 Al at 2.54 Å and 6 Ni at 2.94 Å", "Ir": "8 Al at 2.55 Å and 6 Ni at 2.93 Å", "Al1": "1 Rh at 2.54 Å, 4 Ni at 2.54 Å, 3 Ir at 2.55 Å and 6 Al (3 at 2.94 and 3 at 2.95 Å)", "Al2": "3 Rh at 2.54 Å, 4 Ni at 2.55 Å, 1 Ir at 2.55 Å and 6 Al (3 at 2.93 and 3 at 2.94 Å)"}, "lowest_mixture_of_other_formulas": [{"formula": "NiAl", "space_group": "Pm-3m", "share_of_atoms": 0.5, "formation_energy_eV_per_atom": -0.676, "structure_is_from": "the Materials Project"}, {"formula": "RhIrAl2", "space_group": "Fm-3m", "share_of_atoms": 0.5, "formation_energy_eV_per_atom": -1.107, "structure_is_from": "the Materials Project"}], "energy_above_that_mixture_meV_per_atom": 47}, "structure": {"cell": {"a": 4.157, "c": 20.357}, "sites": [["Ni", "6c", 0, 0, 0.2496], ["Rh", "3a", 0, 0, 0], ["Ir", "3b", 0, 0, 0.5], ["Al", "6c", 0, 0, 0.1246], ["Al", "6c", 0, 0, 0.3747]], "relaxed_in": "r²SCAN", "before_relaxation": {"source": "a calculated one from the Alexandria database", "space_group": "R-3m", "cell": {"a": 4.198, "c": 20.523}, "sites": [["Ni", "6c", 0, 0, 0.2497], ["Rh", "3a", 0, 0, 0], ["Ir", "3b", 0, 0, 0.5], ["Al", "6c", 0, 0, 0.1248], ["Al", "6c", 0, 0, 0.3745]]}}, "notes_on_the_results": {"notes": ["In a separate calculation of its elastic constants at 0 K, a strain lowered the structure's energy, so it came out mechanically unstable. These values are for it undistorted.", "No lower state came from starting with parallel or opposed spins."]}, "run_times": {"relaxation_and_ground_state": ["The learned potential PET-OMat, first guess at the structure, which DFT may not use (8 atoms): 9 s on 4 vCPUs (Intel Xeon).", "r²SCAN single point, 10 runs: from 7 s (8 atoms, 392 k-points, light settings) to 20 s (16 atoms, 169 k-points, spin-polarised, light settings) on 4 vCPUs (Intel Xeon), summing to 2.1 min.", "r²SCAN single point, 2 runs (16 atoms, 196 k-points, spin-polarised, light settings): 10 to 13 s each on 16 vCPUs (AMD EPYC).", "r²SCAN relaxation (8 atoms, 392 k-points, 5 steps): 13 s on 4 vCPUs (Intel Xeon).", "r²SCAN relaxation (8 atoms, 864 k-points, 4 steps): 7 s on 16 vCPUs (Intel Xeon).", "r²SCAN single point with band energies (8 atoms, 500 k-points, bands at 213 k-points): 17 s on 4 vCPUs (Intel Xeon).", "r²SCAN single point with density of states (8 atoms, 196 k-points, 1,568-point k-mesh for the density of states): 11 s on 4 vCPUs (Intel Xeon).", "r²SCAN+SOC single point with density of states (8 atoms, 196 k-points, 1,568-point k-mesh for the density of states): 11 s on 16 vCPUs (AMD EPYC).", "Together these used 23 vCPU-minutes."]}}